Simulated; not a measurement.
{"formula": "K2TiSi3O9", "space_group": "P6_3/m", "property": "refractive index and optical absorption", "method": {"name": "r²SCAN by independent particles, moved to HSE06's gap, without excitons, local fields, phonons or spin–orbit coupling", "program": "dft", "known_error": "In our tests on 54 crystals with direct gaps over 1.2 eV, it missed the refractive index measured below the gap by 3% on average, while Abbe numbers were about a quarter too high, and absorption near the edge was often only half the measured."}, "notes": ["The onsets share the error of HSE06's gap. In our tests on 35 oxides of early transition metals to which it gave over 4 eV, HSE06's gap was always wider than the measured one, mostly an edge of absorption, by 1.0 eV on average.", "The remaining notes are on the crystal's structure and ground state.", "In a wide-gap oxide of Ti, V, Nb, Ta, Mo or W, the gap in r²SCAN is typically 0 to 15% below the measured edge of absorption, by our tests."], "values": {"refractive_index_at_long_wavelengths": 1.69, "electronic_permittivity": 2.87, "refractive_index_at_589_nm": 1.72, "refractive_index_at_589_nm_by_polarisation": {"across c": 1.7, "along c": 1.75}, "birefringence_at_long_wavelengths": 0.044, "birefringence_at_589_nm": 0.049, "abbe_number": 39, "onset_of_direct_absorption_at_1_per_μm_eV": 5.27, "onset_above_band_gap_eV": 0.08, "onset_of_direct_absorption_at_10_per_μm_eV": 5.42, "direct_absorption_at_589_nm_per_μm": 0, "efficiency_of_an_ideal_solar_cell_0.5_μm_thick_by_direct_absorption_percent": 0.0}, "structure": {"cell": {"a": 6.772, "c": 9.965}, "sites": [["K", "4f", "1/3", "2/3", 0.0552], ["Ti", "2b", 0, 0, 0], ["Si", "6h", 0.3765, 0.126, 0.25], ["O", "6h", 0.4857, 0.4042, 0.25], ["O", "12i", 0.017, 0.7729, 0.6126]], "relaxed_in": "r²SCAN", "starting_structure": "a measured one from the Crystallography Open Database"}, "ground_state": {"method": "r²SCAN", "program": "dft", "energy_above_hull_meV_per_atom": 0, "magnetic_order": "none"}, "notes_on_the_results": {"notes": ["Every transition is moved up by 1.34 eV, which makes the least direct gap 5.18 eV, as in HSE06. That is also its band gap.", "The transition across r²SCAN's least direct gap, at M, is forbidden or nearly so: its Kane energy 2|p|²/m is under 0.01 eV. The first transition at that point whose mean Kane energy is 1 eV or more lies 0.52 eV higher.", "The polarisations' onsets lie close together: their spread, from where one reaches 1 per μm to where all do, is 0.04 eV.", "Up to 12 eV, the mean ε₂, smoothed, has peaks of 2.5 at 5.7 eV, 2.2 at 8.7 eV and 3.3 at 11.6 eV."]}, "run_times": {"this_property": ["HSE06 single point with band energies (30 atoms, 18 k-points, bands at 2 k-points): 27 s on 16 vCPUs (AMD EPYC).", "r²SCAN single point with independent-particle optics, 2 runs (30 atoms, 48 k-points): 22 s (1 k-point for the optics, 61 empty bands) and 17 min (97 empty bands) on 4 vCPUs (AMD EPYC).", "Together these used 77 vCPU-minutes."]}}